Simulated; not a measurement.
{"formula": "Tl3CuF6", "space_group": "I4/mmm", "property": "relaxed structure and formation energy", "method": {"name": "r²SCAN+U (U = 3 eV on Cu)", "program": "our DFT code", "known_error": "On oxides, oxysalts and halides of mono- and divalent Cu in our tests, each left out of the fit of its elements' energies, it missed measured formation enthalpies by 0.02 eV per atom on average. Its competing phases and elements may have used any of our builds. Put on one zero, their energies agreed within 0.13 meV per atom in nine of ten, but about one magnetic run in fifty ended in another state."}, "notes": ["A learned potential took the relaxation's first steps, and DFT finished it. No distortion of lower symmetry was looked for, except any that an order of spins or orbitals brings, so the crystal may be unstable against one.", "The values with spin–orbit coupling rest on a further run, with no atom moved and the spins started along c. All the others leave it out. In our tests on six compounds, our DFT code and VASP differed by 0.01 eV per atom on average in the coupling's effect on the formation energy.", "The hull is built from a list of measured and predicted phases of these elements, in the same method. Most of those were relaxed by a learned potential and then loosely by DFT, which in a few left the potential's cell as it was.", "The energies of the metals with a U, and of O₂, F₂ and Cl₂, each have a shift that is fitted to measured formation enthalpies.", "A label such as Tl1 counts that element's sites, in the structure's order.", "The formation energy is relative to hcp Tl, Cu's fitted energy and F₂'s fitted energy.", "Its gap is called direct or indirect in the zone of the magnetic cell, which is twice as large as the crystal's primitive cell and folds its bands.", "In our tests on five chlorides and bromides, the gap in r²SCAN with a U was up to 1.5 eV too narrow. We have tested no fluoride, whose gap may be several eV too narrow.", "r²SCAN+U can choose the wrong magnetic order, or give one to a crystal that really has none.", "Where Cu is beyond divalent, the gap and the moments can be false: r²SCAN with a U gave both to LaCuO₃, whose films are paramagnetic metals (Wang et al., arXiv:2504.07369, 2025).", "With a U, an order of the d orbitals can distort a crystal far more than it really does."], "caution": "Some of these results are doubtful; see the notes after them.", "structure": {"cell": {"a": 6.074, "c": 9.023}, "sites": [["Tl", "2a", 0, 0, 0], ["Tl", "4d", 0, 0.5, 0.25], ["Cu", "2b", 0, 0, 0.5], ["F", "4e", 0, 0, 0.2565], ["F", "8h", 0.2755, 0.2755, 0]], "relaxed_in": "r²SCAN+U (U = 3 eV on Cu)", "before_relaxation": {"source": "a calculated one from the Open Quantum Materials Database", "space_group": "Fm-3m", "cell": {"a": 8.52}, "sites": [["Tl", "4a", 0, 0, 0], ["Tl", "8c", 0.25, 0.25, 0.25], ["Cu", "4b", 0.5, 0.5, 0.5], ["F", "24e", 0.2642, 0, 0]]}}, "values": {"formation_energy_eV_per_atom": -1.89, "energy_above_hull_meV_per_atom": 79, "band_gap_eV": 0.22, "gap_is_direct": false, "least_direct_gap_eV": 0.37, "density_g_per_cm3": 7.89, "volume_Å3_per_atom": 16.64, "magnetic_order": "antiferromagnetic", "kind_of_order_is_decided_in_this_method": true, "net_moment_μB_per_formula_unit": 0.0, "formation_energy_with_spin_orbit_eV_per_atom": -1.834, "band_gap_with_spin_orbit_eV": 0.22, "dimensions_of_bonding": 3, "is_polar": false, "nearest_neighbours_Å": {"Cu–F": 1.93, "Tl–F": 2.31}, "neighbours": {"Tl1": "6 F (2 at 2.31 and 4 at 2.37 Å) [TlF₆ octahedron]", "Tl2": "12 F (4 at 3.04 and 8 at 3.12 Å) [TlF₁₂ cuboctahedron]", "Cu": "6 F (4 at 1.93 and 2 at 2.20 Å) [CuF₆ octahedron, uneven bonds]", "F1": "1 Cu at 2.20 Å and 5 Tl (1 at 2.31 and 4 at 3.04 Å)", "F2": "1 Cu at 1.93 Å and 5 Tl (1 at 2.37 and 4 at 3.12 Å)"}, "shortest_distances_of_other_pairs_Å": {"Tl–Tl": 3.78, "Tl–Cu": 3.78}, "lowest_mixture_of_other_formulas": [{"formula": "Tl3F5", "space_group": "Pnma", "share_of_atoms": 0.4, "formation_energy_eV_per_atom": -2.02, "structure_is_from": "Alexandria"}, {"formula": "Tl2CuF4", "space_group": "Cmce", "share_of_atoms": 0.35, "formation_energy_eV_per_atom": -1.934, "structure_is_from": "our own calculations"}, {"formula": "TlCuF3", "space_group": "I4/mcm", "share_of_atoms": 0.25, "formation_energy_eV_per_atom": -1.937, "structure_is_from": "our own calculations"}], "energy_above_that_mixture_meV_per_atom": 79}, "notes_on_the_results": {"notes": ["The crystal's relaxation began in space group Fm-3m with 10 atoms in the primitive cell, and didn't keep that symmetry.", "Through its 6 F, Tl1 shares faces with 8 Tl, and corners with 6 Cu. Through its 12 F, Tl2 shares faces with 10 Tl and 4 Cu, and corners with 12 Tl. Through its 6 F, Cu shares faces with 8 Tl, and corners with 6 Tl.", "No other structure of this formula was found to lie lower.", "Occupations of the d shells' natural orbitals, out of 1 for each spin, with U = 3 eV on Cu: Cu, majority 1.00 × 3, 0.99, 0.98 and minority 1.00 × 3, 0.96, 0.29.", "The electrons with a U may settle in several states, and this is the lowest that a search found in this cell. The orbitals with a U have less symmetry than the starting structure, and the atoms were free to follow.", "Spin–orbit coupling changes the gap by at most a third, and on average narrows the direct gaps by under a third of the least one, so the bands are taken not to be inverted by it."]}, "run_times": {"relaxation_and_ground_state": ["The learned potential PET-MAD, first guess at the structure, which DFT may not use (10 atoms): 9 s on 4 vCPUs (AMD EPYC).", "Our DFT code, r²SCAN+U single point (10 atoms, 4×4×4 k-mesh, spin-polarised): 24 s on 4 vCPUs (Intel Xeon).", "Our DFT code, r²SCAN+U search for the lowest filling of the orbitals, 3 runs (spin-polarised, light settings): from 22 s (20 atoms, 8 k-points) to 3.2 min (10 atoms, 16 k-points) on 4 vCPUs (Intel Xeon), summing to 4.5 min.", "Our DFT code, r²SCAN+U single point, 13 runs: from 7 s (10 atoms, 200 k-points, light settings) to 37 s (20 atoms, 100 k-points, spin-polarised, light settings) on 4 vCPUs (Intel Xeon), summing to 3.8 min.", "Our DFT code, r²SCAN+U single point, 2 runs (20 atoms, 108 k-points, spin-polarised, light settings): 13 to 16 s each on 16 vCPUs (Intel Xeon).", "Our DFT code, r²SCAN+U relaxation, 5 runs (spin-polarised): from 12 s (20 atoms, 108 k-points, 2 steps) to 27 s (10 atoms, 8×8×8 k-mesh, 4 steps) on 16 vCPUs (Intel Xeon), summing to 1.7 min.", "Our DFT code, r²SCAN+U single point with band energies, 3 runs (20 atoms, spin-polarised): from 12 s (36 k-points, bands at 12 k-points) to 31 s (108 k-points, bands at 65 k-points) on 16 vCPUs (Intel Xeon), summing to 56 s.", "Our DFT code, r²SCAN+U+SOC single point with band energies, 2 runs (20 atoms, 36 k-points): 27 s (bands at 12 k-points) and 30 s (with a search for the band edges over many further k-points) on 16 vCPUs (Intel Xeon).", "Together these used 1.7 vCPU-hours."]}}